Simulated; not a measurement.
{"series": "A free film of a compound in the phase α (corundum, R-3c) with (01-12) faces, 8 layers of cations thick, at its crystal's own lattice, with 3 × (H2O taken up) on each face of the cell", "what_changes": "the compound", "about": "These values are gathered from the members' own records, and the series may have further members that aren't given here. A pair of members is compared in the methods that have both. The methods disagree on it if two put it in opposite orders, each by more than any stated margin, and it's otherwise too close to tell if one is within that margin. Signs are counted likewise. A percentage is null where the mean size is within the margin. Agreement between methods doesn't show that they're right.", "quantities": [{"quantity": "the mean surface energy of its two faces, against free H2O at 0 K, in J/m²", "methods_and_checks": ["Single points, in VASP unless another code is named, on r²SCAN+rVV10 structures that the learned potential PET-MAD searched, at 0 K with static nuclei. One-shot HSE06 is HSE06's energy and levels on r²SCAN+rVV10's orbitals, without self-consistency. r²SCAN+rVV10's adsorption energies of water, with no vibrations, against 10 heats measured on oxides' powders: 39% off on average (our mark is 25%), and 10 are too large in size; the changes between them are 59% off (mark 50%), and 26 of 33 go the right way. This missed our marks. r²SCAN+rVV10's adsorption energies of water and ammonia, with no vibrations, against 6 from thermal desorption off single faces of TiO2 and MgO: 24% off on average (our mark is 25%), and 5 are too large in size; the changes between them are 40% off (mark 50%), and 6 of 6 go the right way. This met our marks. r²SCAN+rVV10's surface energies with water, against 7 measured on powders: 62% off on average (our mark is 25%), and 0 are too large in size; the changes between them are 92% off (mark 50%), and 13 of 17 go the right way. This missed our marks. A search with twice the effort, from another seed, found a lower form, by over 0.02 J/m², in 3 of 34 films with an ending or moved ions that keep their phase. The largest gain was 0.09 J/m², or 8% of their mean surface energy. The records give the forms so found, but a film with no such start may have missed as much."], "members": [{"member": "Al2O3", "note": "It lies on another cut of the crystal than the one that breaks the fewest bonds, on which it ended higher or left its phase. Like films may lie on either cut, and a difference between them can be mainly due to that. The bare film that its change counts from lies on another cut of the crystal, so that change includes rearranging the film from one cut to the other.", "r²SCAN+rVV10": -0.78, "r²SCAN": -0.716, "PBEsol": -0.805, "LDA": -1.413, "one-shot HSE06": -0.427}, {"member": "Ga2O3", "note": "It lies on another cut of the crystal than the one that breaks the fewest bonds, on which it ended higher or left its phase. Like films may lie on either cut, and a difference between them can be mainly due to that. The bare film that its change counts from lies on another cut of the crystal, so that change includes rearranging the film from one cut to the other.", "r²SCAN+rVV10": -0.72, "r²SCAN": -0.698, "PBEsol": -0.745, "LDA": -1.244, "one-shot HSE06": -0.463}], "agreement": {"margin": 0.02, "all methods": {"on_each_member's_sign": {"agree": 2, "disagree": 0}, "on_each_pair's_order": {"agree": 0, "disagree": 1}}, "r²SCAN against r²SCAN+rVV10": {"on_each_member's_sign": {"agree": 2, "disagree": 0}, "on_each_pair's_order": {"agree": 0, "disagree": 0, "too_close_to_tell": 1}, "mean_difference": 0.043, "mean_absolute_difference_as_percent_of_the_mean_size": 5.7, "mean_absolute_difference_in_changes_between_members_as_percent_of_their_mean_size": 70.0}, "PBEsol against r²SCAN+rVV10": {"on_each_member's_sign": {"agree": 2, "disagree": 0}, "on_each_pair's_order": {"agree": 1, "disagree": 0}, "mean_difference": -0.025, "mean_absolute_difference_as_percent_of_the_mean_size": 3.3, "mean_absolute_difference_in_changes_between_members_as_percent_of_their_mean_size": 0.0}, "LDA against r²SCAN+rVV10": {"on_each_member's_sign": {"agree": 2, "disagree": 0}, "on_each_pair's_order": {"agree": 1, "disagree": 0}, "mean_difference": -0.579, "mean_absolute_difference_as_percent_of_the_mean_size": 77.1, "mean_absolute_difference_in_changes_between_members_as_percent_of_their_mean_size": 181.7}, "one-shot HSE06 against r²SCAN+rVV10": {"on_each_member's_sign": {"agree": 2, "disagree": 0}, "on_each_pair's_order": {"agree": 0, "disagree": 1}, "mean_difference": 0.305, "mean_absolute_difference_as_percent_of_the_mean_size": 40.7, "mean_absolute_difference_in_changes_between_members_as_percent_of_their_mean_size": 160.0}}}, {"quantity": "the film's energy over the compound's usual crystal, against free H2O at 0 K, in meV per cation", "methods_and_checks": ["Single points, in VASP unless another code is named, on r²SCAN+rVV10 structures that the learned potential PET-MAD searched, at 0 K with static nuclei. One-shot HSE06 is HSE06's energy and levels on r²SCAN+rVV10's orbitals, without self-consistency. r²SCAN+rVV10's adsorption energies of water, with no vibrations, against 10 heats measured on oxides' powders: 39% off on average (our mark is 25%), and 10 are too large in size; the changes between them are 59% off (mark 50%), and 26 of 33 go the right way. This missed our marks. r²SCAN+rVV10's adsorption energies of water and ammonia, with no vibrations, against 6 from thermal desorption off single faces of TiO2 and MgO: 24% off on average (our mark is 25%), and 5 are too large in size; the changes between them are 40% off (mark 50%), and 6 of 6 go the right way. This met our marks. r²SCAN+rVV10's surface energies with water, against 7 measured on powders: 62% off on average (our mark is 25%), and 0 are too large in size; the changes between them are 92% off (mark 50%), and 13 of 17 go the right way. This missed our marks. A search with twice the effort, from another seed, found a lower form, by over 0.02 J/m², in 3 of 34 films with an ending or moved ions that keep their phase. The largest gain was 0.09 J/m², or 8% of their mean surface energy. The records give the forms so found, but a film with no such start may have missed as much."], "members": [{"member": "Al2O3", "note": "It lies on another cut of the crystal than the one that breaks the fewest bonds, on which it ended higher or left its phase. Like films may lie on either cut, and a difference between them can be mainly due to that. The bare film that its change counts from lies on another cut of the crystal, so that change includes rearranging the film from one cut to the other.", "r²SCAN+rVV10": -147.9, "r²SCAN": -135.7, "PBEsol": -152.8, "LDA": -267.9, "one-shot HSE06": -81.0}, {"member": "Ga2O3", "note": "It lies on another cut of the crystal than the one that breaks the fewest bonds, on which it ended higher or left its phase. Like films may lie on either cut, and a difference between them can be mainly due to that. The bare film that its change counts from lies on another cut of the crystal, so that change includes rearranging the film from one cut to the other.", "r²SCAN+rVV10": -150.6, "r²SCAN": -116.2, "PBEsol": -129.8, "LDA": -264.1, "one-shot HSE06": -23.7}], "agreement": {"margin": 3.0, "all methods": {"on_each_member's_sign": {"agree": 2, "disagree": 0}, "on_each_pair's_order": {"agree": 0, "disagree": 0, "too_close_to_tell": 1}}, "r²SCAN against r²SCAN+rVV10": {"on_each_member's_sign": {"agree": 2, "disagree": 0}, "on_each_pair's_order": {"agree": 0, "disagree": 0, "too_close_to_tell": 1}, "mean_difference": 23.3, "mean_absolute_difference_as_percent_of_the_mean_size": 15.6, "mean_absolute_difference_in_changes_between_members_as_percent_of_their_mean_size": null}, "PBEsol against r²SCAN+rVV10": {"on_each_member's_sign": {"agree": 2, "disagree": 0}, "on_each_pair's_order": {"agree": 0, "disagree": 0, "too_close_to_tell": 1}, "mean_difference": 7.95, "mean_absolute_difference_as_percent_of_the_mean_size": 8.6, "mean_absolute_difference_in_changes_between_members_as_percent_of_their_mean_size": null}, "LDA against r²SCAN+rVV10": {"on_each_member's_sign": {"agree": 2, "disagree": 0}, "on_each_pair's_order": {"agree": 0, "disagree": 0, "too_close_to_tell": 1}, "mean_difference": -117.0, "mean_absolute_difference_as_percent_of_the_mean_size": 78.2, "mean_absolute_difference_in_changes_between_members_as_percent_of_their_mean_size": null}, "one-shot HSE06 against r²SCAN+rVV10": {"on_each_member's_sign": {"agree": 2, "disagree": 0}, "on_each_pair's_order": {"agree": 0, "disagree": 0, "too_close_to_tell": 1}, "mean_difference": 96.9, "mean_absolute_difference_as_percent_of_the_mean_size": 64.9, "mean_absolute_difference_in_changes_between_members_as_percent_of_their_mean_size": null}}}, {"quantity": "the film's gap, in eV", "methods_and_checks": ["Single points, in VASP unless another code is named, on r²SCAN+rVV10 structures that the learned potential PET-MAD searched, at 0 K with static nuclei. One-shot HSE06 is HSE06's energy and levels on r²SCAN+rVV10's orbitals, without self-consistency. The crystals' ionisation energies in HSE06, one-shot or self-consistent, against 9 from photoemission on oxides and GaN: 7% off on average (our mark is 10%), and 3 are too large in size; the changes between them are 71% off (mark 50%), and 24 of 27 go the right way. This missed our marks. A search with twice the effort, from another seed, found a lower form, by over 0.02 J/m², in 3 of 34 films with an ending or moved ions that keep their phase. The largest gain was 0.09 J/m², or 8% of their mean surface energy. The records give the forms so found, but a film with no such start may have missed as much. With hydrogen on the faces, the levels depend on which of several nearly tied arrangements is lowest. In 33 of our first 94 watered films with several forms, those within 0.1 eV of each other differed by over 0.5 eV in the vacuum's step, and by up to 1.9 eV, or 30% of an ionisation energy. One-shot gaps are wider than self-consistent ones by 10% in TiO2, 32% in CeO2, and within 5% of them in our other compounds that had both."], "members": [{"member": "Al2O3", "note": "It lies on another cut of the crystal than the one that breaks the fewest bonds, on which it ended higher or left its phase. Like films may lie on either cut, and a difference between them can be mainly due to that. The bare film that its change counts from lies on another cut of the crystal, so that change includes rearranging the film from one cut to the other.", "r²SCAN+rVV10": 5.27, "one-shot HSE06": 6.11}, {"member": "Ga2O3", "note": "It lies on another cut of the crystal than the one that breaks the fewest bonds, on which it ended higher or left its phase. Like films may lie on either cut, and a difference between them can be mainly due to that. The bare film that its change counts from lies on another cut of the crystal, so that change includes rearranging the film from one cut to the other.", "r²SCAN+rVV10": 3.73, "one-shot HSE06": 4.82}], "agreement": {"margin": 0.05, "one-shot HSE06 against r²SCAN+rVV10": {"on_each_member's_sign": {"agree": 2, "disagree": 0}, "on_each_pair's_order": {"agree": 1, "disagree": 0}, "mean_difference": 0.965, "mean_absolute_difference_as_percent_of_the_mean_size": 21.4, "mean_absolute_difference_in_changes_between_members_as_percent_of_their_mean_size": 16.2}}}, {"quantity": "the crystal's ionisation energy through the film's faces, as their mean, in eV", "methods_and_checks": ["Single points, in VASP unless another code is named, on r²SCAN+rVV10 structures that the learned potential PET-MAD searched, at 0 K with static nuclei. One-shot HSE06 is HSE06's energy and levels on r²SCAN+rVV10's orbitals, without self-consistency. The crystals' ionisation energies in HSE06, one-shot or self-consistent, against 9 from photoemission on oxides and GaN: 7% off on average (our mark is 10%), and 3 are too large in size; the changes between them are 71% off (mark 50%), and 24 of 27 go the right way. This missed our marks. A search with twice the effort, from another seed, found a lower form, by over 0.02 J/m², in 3 of 34 films with an ending or moved ions that keep their phase. The largest gain was 0.09 J/m², or 8% of their mean surface energy. The records give the forms so found, but a film with no such start may have missed as much. With hydrogen on the faces, the levels depend on which of several nearly tied arrangements is lowest. In 33 of our first 94 watered films with several forms, those within 0.1 eV of each other differed by over 0.5 eV in the vacuum's step, and by up to 1.9 eV, or 30% of an ionisation energy. One-shot gaps are wider than self-consistent ones by 10% in TiO2, 32% in CeO2, and within 5% of them in our other compounds that had both."], "members": [{"member": "Al2O3", "note": "It lies on another cut of the crystal than the one that breaks the fewest bonds, on which it ended higher or left its phase. Like films may lie on either cut, and a difference between them can be mainly due to that. The bare film that its change counts from lies on another cut of the crystal, so that change includes rearranging the film from one cut to the other.", "r²SCAN+rVV10": 6.19, "one-shot HSE06": 7.0}, {"member": "Ga2O3", "note": "It lies on another cut of the crystal than the one that breaks the fewest bonds, on which it ended higher or left its phase. Like films may lie on either cut, and a difference between them can be mainly due to that. The bare film that its change counts from lies on another cut of the crystal, so that change includes rearranging the film from one cut to the other.", "r²SCAN+rVV10": 6.33, "one-shot HSE06": 7.11}], "agreement": {"margin": 0.05, "one-shot HSE06 against r²SCAN+rVV10": {"on_each_member's_sign": {"agree": 2, "disagree": 0}, "on_each_pair's_order": {"agree": 1, "disagree": 0}, "mean_difference": 0.795, "mean_absolute_difference_as_percent_of_the_mean_size": 12.7, "mean_absolute_difference_in_changes_between_members_as_percent_of_their_mean_size": 21.4}}}, {"quantity": "the energy of the change from the bare film, against free H2O at 0 K, in eV for each (H2O taken up)", "methods_and_checks": ["Single points, in VASP unless another code is named, on r²SCAN+rVV10 structures that the learned potential PET-MAD searched, at 0 K with static nuclei. One-shot HSE06 is HSE06's energy and levels on r²SCAN+rVV10's orbitals, without self-consistency. r²SCAN+rVV10's adsorption energies of water, with no vibrations, against 10 heats measured on oxides' powders: 39% off on average (our mark is 25%), and 10 are too large in size; the changes between them are 59% off (mark 50%), and 26 of 33 go the right way. This missed our marks. r²SCAN+rVV10's adsorption energies of water and ammonia, with no vibrations, against 6 from thermal desorption off single faces of TiO2 and MgO: 24% off on average (our mark is 25%), and 5 are too large in size; the changes between them are 40% off (mark 50%), and 6 of 6 go the right way. This met our marks. r²SCAN+rVV10's surface energies with water, against 7 measured on powders: 62% off on average (our mark is 25%), and 0 are too large in size; the changes between them are 92% off (mark 50%), and 13 of 17 go the right way. This missed our marks. A search with twice the effort, from another seed, found a lower form, by over 0.02 J/m², in 3 of 34 films with an ending or moved ions that keep their phase. The largest gain was 0.09 J/m², or 8% of their mean surface energy. The records give the forms so found, but a film with no such start may have missed as much."], "members": [{"member": "Al2O3", "note": "It lies on another cut of the crystal than the one that breaks the fewest bonds, on which it ended higher or left its phase. Like films may lie on either cut, and a difference between them can be mainly due to that. The bare film that its change counts from lies on another cut of the crystal, so that change includes rearranging the film from one cut to the other.", "r²SCAN+rVV10": -1.501, "r²SCAN": -1.35, "PBEsol": -1.335, "LDA": -1.743, "one-shot HSE06": -1.127}, {"member": "Ga2O3", "note": "It lies on another cut of the crystal than the one that breaks the fewest bonds, on which it ended higher or left its phase. Like films may lie on either cut, and a difference between them can be mainly due to that. The bare film that its change counts from lies on another cut of the crystal, so that change includes rearranging the film from one cut to the other.", "r²SCAN+rVV10": -1.383, "r²SCAN": -1.235, "PBEsol": -1.182, "LDA": -1.572, "one-shot HSE06": -1.027}], "agreement": {"margin": 0.03, "all methods": {"on_each_member's_sign": {"agree": 2, "disagree": 0}, "on_each_pair's_order": {"agree": 1, "disagree": 0}}, "r²SCAN against r²SCAN+rVV10": {"on_each_member's_sign": {"agree": 2, "disagree": 0}, "on_each_pair's_order": {"agree": 1, "disagree": 0}, "mean_difference": 0.149, "mean_absolute_difference_as_percent_of_the_mean_size": 10.4, "mean_absolute_difference_in_changes_between_members_as_percent_of_their_mean_size": 2.5}, "PBEsol against r²SCAN+rVV10": {"on_each_member's_sign": {"agree": 2, "disagree": 0}, "on_each_pair's_order": {"agree": 1, "disagree": 0}, "mean_difference": 0.183, "mean_absolute_difference_as_percent_of_the_mean_size": 12.7, "mean_absolute_difference_in_changes_between_members_as_percent_of_their_mean_size": 29.7}, "LDA against r²SCAN+rVV10": {"on_each_member's_sign": {"agree": 2, "disagree": 0}, "on_each_pair's_order": {"agree": 1, "disagree": 0}, "mean_difference": -0.216, "mean_absolute_difference_as_percent_of_the_mean_size": 14.9, "mean_absolute_difference_in_changes_between_members_as_percent_of_their_mean_size": 44.9}, "one-shot HSE06 against r²SCAN+rVV10": {"on_each_member's_sign": {"agree": 2, "disagree": 0}, "on_each_pair's_order": {"agree": 1, "disagree": 0}, "mean_difference": 0.365, "mean_absolute_difference_as_percent_of_the_mean_size": 25.3, "mean_absolute_difference_in_changes_between_members_as_percent_of_their_mean_size": 15.3}}}, {"quantity": "the mean surface stress, in N/m", "methods_and_checks": ["Single points, in VASP unless another code is named, on r²SCAN+rVV10 structures that the learned potential PET-MAD searched, at 0 K with static nuclei. One-shot HSE06 is HSE06's energy and levels on r²SCAN+rVV10's orbitals, without self-consistency. It hasn't been checked against measurements. A search with twice the effort, from another seed, found a lower form, by over 0.02 J/m², in 3 of 34 films with an ending or moved ions that keep their phase. The largest gain was 0.09 J/m², or 8% of their mean surface energy. The records give the forms so found, but a film with no such start may have missed as much."], "members": [{"member": "Al2O3", "note": "It lies on another cut of the crystal than the one that breaks the fewest bonds, on which it ended higher or left its phase. Like films may lie on either cut, and a difference between them can be mainly due to that. The bare film that its change counts from lies on another cut of the crystal, so that change includes rearranging the film from one cut to the other.", "r²SCAN+rVV10": 0.06}, {"member": "Ga2O3", "note": "It lies on another cut of the crystal than the one that breaks the fewest bonds, on which it ended higher or left its phase. Like films may lie on either cut, and a difference between them can be mainly due to that. The bare film that its change counts from lies on another cut of the crystal, so that change includes rearranging the film from one cut to the other.", "r²SCAN+rVV10": 0.7}]}]}